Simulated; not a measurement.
{"formula": "Tl2AlF5", "space_group": "Cmcm", "property": "infrared spectrum", "method": {"name": "r²SCAN, from the harmonic vibrations at Γ and the Born charges", "program": "dft", "known_error": "In our tests of r²SCAN on 200 measured infrared and Raman lines of 41 crystals, half of the frequencies were within 1.6% and nine in ten within 7%, soft ones worst, but no intensity was compared with a measurement."}, "notes": ["By symmetry, the optical modes are 6Ag + 6B1g + 4B2g + 5B3g, seen in Raman spectra alone; 7B1u + 8B2u + 5B3u, seen in infrared spectra alone; and 4Au, seen in neither.", "Only a few kinds of bond are examined in naming a mode's motion, so it may also stretch others.", "The lines are at their harmonic, transverse frequencies. Stability away from Γ wasn't calculated. Intensities are areas, averaged over directions and for a mole of the formula as it's written. A relative one has the largest as 100, and is null where symmetry forbids the line. Brackets give the direction of the field that is absorbed. Only the main shares of the kinetic energy are given.", "The values leave out spin–orbit coupling.", "The remaining notes are on the crystal's structure and ground state.", "Without spin–orbit coupling, the gap in r²SCAN of a halide of Tl or Pb is typically about 10% too narrow.", "With spin–orbit coupling a gap in r²SCAN is usually too narrow, so it needn't be nearer the real one than the gap without."], "caution": "Some of these results are doubtful; see the notes after them.", "structure": {"cell": {"a": 8.831, "b": 8.831, "c": 7.456}, "sites": [["Tl", "8g", 0.2494, 0.252, 0.25], ["Al", "4a", 0, 0, 0], ["F", "4c", 0, 0.0042, 0.25], ["F", "8e", 0.203, 0, 0], ["F", "8f", 0, 0.203, 0.5048]], "relaxed_in": "r²SCAN", "starting_structure": "a measured one from the Crystallography Open Database"}, "values": {"infrared_active_lines": 20, "strongest_line_cm-1": 314, "its_intensity_km_per_mol": 507, "total_intensity_km_per_mol": 2261, "highest_polar_longitudinal_frequency_cm-1": 652, "lines": [{"frequency_cm-1": 0, "symmetry": "B1g", "relative_intensity": null, "raman_active": true, "kinetic_energy": "Tl 66%, F 34%"}, {"frequency_cm-1": 6, "symmetry": "Ag", "relative_intensity": null, "raman_active": true, "kinetic_energy": "Tl 69%, F 31%"}, {"frequency_cm-1": 21, "symmetry": "Au", "relative_intensity": null, "raman_active": false, "kinetic_energy": "Tl 100%"}, {"frequency_cm-1": 34, "symmetry": "B1g", "relative_intensity": null, "raman_active": true, "kinetic_energy": "Tl 61%, F 39%"}, {"frequency_cm-1": 35, "symmetry": "Ag", "relative_intensity": null, "raman_active": true, "kinetic_energy": "Tl 60%, F 40%"}, {"frequency_cm-1": 45, "symmetry": "B3u (∥ a)", "relative_intensity": 0, "raman_active": false, "kinetic_energy": "Tl 89%"}, {"frequency_cm-1": 45, "symmetry": "B2u (∥ b)", "relative_intensity": 0, "raman_active": false, "kinetic_energy": "Tl 89%"}, {"frequency_cm-1": 46, "symmetry": "B1u (∥ c)", "relative_intensity": 36, "raman_active": false, "kinetic_energy": "F 63%, Tl 23%"}, {"frequency_cm-1": 51, "symmetry": "B1g", "relative_intensity": null, "raman_active": true, "kinetic_energy": "Tl 73%, F 27%"}, {"frequency_cm-1": 52, "symmetry": "Ag", "relative_intensity": null, "raman_active": true, "kinetic_energy": "Tl 71%, F 29%"}, {"frequency_cm-1": 58, "symmetry": "B2g", "relative_intensity": null, "raman_active": true, "kinetic_energy": "Tl 100%"}, {"frequency_cm-1": 78, "symmetry": "B3g", "relative_intensity": null, "raman_active": true, "kinetic_energy": "Tl 100%"}, {"frequency_cm-1": 78, "symmetry": "B2u (∥ b)", "relative_intensity": 29, "raman_active": false, "kinetic_energy": "F 56%, Tl 34%"}, {"frequency_cm-1": 79, "symmetry": "B3u (∥ a)", "relative_intensity": 29, "raman_active": false, "kinetic_energy": "F 56%, Tl 34%"}, {"frequency_cm-1": 97, "symmetry": "B2g", "relative_intensity": null, "raman_active": true, "kinetic_energy": "F 100%"}, {"frequency_cm-1": 108, "symmetry": "B1g", "relative_intensity": null, "raman_active": true, "kinetic_energy": "F 100%"}, {"frequency_cm-1": 142, "symmetry": "B1u (∥ c)", "relative_intensity": 0, "raman_active": false, "kinetic_energy": "F 82%, Al 18%"}, {"frequency_cm-1": 142, "symmetry": "Au", "relative_intensity": null, "raman_active": false, "kinetic_energy": "F 82%, Al 18%"}, {"frequency_cm-1": 185, "symmetry": "B1u (∥ c)", "relative_intensity": 0, "raman_active": false, "kinetic_energy": "F 100%"}, {"frequency_cm-1": 200, "symmetry": "B2u (∥ b)", "relative_intensity": 0, "raman_active": false, "kinetic_energy": "F 100%"}, {"frequency_cm-1": 217, "symmetry": "B3g", "relative_intensity": null, "raman_active": true, "kinetic_energy": "F 100%"}, {"frequency_cm-1": 217, "symmetry": "B2g", "relative_intensity": null, "raman_active": true, "kinetic_energy": "F 100%"}, {"frequency_cm-1": 226, "symmetry": "B2u (∥ b)", "relative_intensity": 6, "raman_active": false, "kinetic_energy": "F 99%"}, {"frequency_cm-1": 226, "symmetry": "B3u (∥ a)", "relative_intensity": 6, "raman_active": false, "kinetic_energy": "F 99%"}, {"frequency_cm-1": 246, "symmetry": "B2u (∥ b)", "relative_intensity": 0, "raman_active": false, "kinetic_energy": "F 85%"}, {"frequency_cm-1": 301, "symmetry": "B2g", "relative_intensity": null, "raman_active": true, "kinetic_energy": "F 100%"}, {"frequency_cm-1": 312, "symmetry": "B1g", "relative_intensity": null, "raman_active": true, "kinetic_energy": "F 100%"}, {"frequency_cm-1": 312, "symmetry": "Ag", "relative_intensity": null, "raman_active": true, "kinetic_energy": "F 100%"}, {"frequency_cm-1": 314, "symmetry": "B1u (∥ c)", "relative_intensity": 100, "raman_active": false, "kinetic_energy": "Al 68%, F 32%"}, {"frequency_cm-1": 340, "symmetry": "B1u (∥ c)", "relative_intensity": 0, "raman_active": false, "kinetic_energy": "F 79%, Al 21%"}, {"frequency_cm-1": 340, "symmetry": "Au", "relative_intensity": null, "raman_active": false, "kinetic_energy": "F 79%, Al 21%"}, {"frequency_cm-1": 355, "symmetry": "B1g", "relative_intensity": null, "raman_active": true, "kinetic_energy": "F 100%"}, {"frequency_cm-1": 363, "symmetry": "B3u (∥ a)", "relative_intensity": 29, "raman_active": false, "kinetic_energy": "F 80%, Al 19%"}, {"frequency_cm-1": 363, "symmetry": "B2u (∥ b)", "relative_intensity": 29, "raman_active": false, "kinetic_energy": "F 80%, Al 19%"}, {"frequency_cm-1": 383, "symmetry": "B3g", "relative_intensity": null, "raman_active": true, "kinetic_energy": "F 100%", "motion": "stretches Al–F"}, {"frequency_cm-1": 387, "symmetry": "Ag", "relative_intensity": null, "raman_active": true, "kinetic_energy": "F 100%", "motion": "stretches Al–F"}, {"frequency_cm-1": 403, "symmetry": "B3g", "relative_intensity": null, "raman_active": true, "kinetic_energy": "F 100%", "motion": "stretches Al–F"}, {"frequency_cm-1": 510, "symmetry": "Ag", "relative_intensity": null, "raman_active": true, "kinetic_energy": "F 100%", "motion": "stretches Al–F"}, {"frequency_cm-1": 529, "symmetry": "B2u (∥ b)", "relative_intensity": 0, "raman_active": false, "kinetic_energy": "Al 85%", "motion": "stretches Al–F"}, {"frequency_cm-1": 533, "symmetry": "B1u (∥ c)", "relative_intensity": 32, "raman_active": false, "kinetic_energy": "F 87%", "motion": "stretches Al–F"}, {"frequency_cm-1": 578, "symmetry": "B3g", "relative_intensity": null, "raman_active": true, "kinetic_energy": "F 100%", "motion": "stretches Al–F"}, {"frequency_cm-1": 606, "symmetry": "B3u (∥ a)", "relative_intensity": 74, "raman_active": false, "kinetic_energy": "Al 61%, F 39%", "motion": "stretches Al–F"}, {"frequency_cm-1": 606, "symmetry": "B2u (∥ b)", "relative_intensity": 74, "raman_active": false, "kinetic_energy": "Al 61%, F 39%", "motion": "stretches Al–F"}, {"frequency_cm-1": 610, "symmetry": "Au", "relative_intensity": null, "raman_active": false, "kinetic_energy": "Al 61%, F 39%", "motion": "stretches Al–F"}, {"frequency_cm-1": 610, "symmetry": "B1u (∥ c)", "relative_intensity": 0, "raman_active": false, "kinetic_energy": "Al 61%, F 39%", "motion": "stretches Al–F"}]}, "ground_state": {"method": "r²SCAN", "program": "dft", "energy_above_hull_meV_per_atom": 12, "magnetic_order": "none"}, "notes_on_the_results": {"notes": ["The Born charges, as means over directions and each element's atoms, are 1.74 for Tl, 2.86 for Al and −1.27 for F. A line's dipole needn't follow from the mean Born charges, since their principal values run from 1.07 to 2.21 for Tl and from −1.67 to −0.98 for F.", "The lowest vibration at Γ, at 0 cm⁻¹, is too near zero to tell whether the crystal would distort.", "The remaining notes are on the crystal's structure and ground state.", "The crystal's relaxation moved far from the starting structure.", "Its volume ends 6% smaller and its cell's b ends 12% shorter than in the measured structure from which it began, which is beyond the usual error.", "The crystal's structure is within 0.1 Å of space group P4/mmm."]}, "run_times": {"this_property": ["r²SCAN DFPT Γ-point phonons, permittivity and Born charges with their ground state (16 atoms, 32 k-points, further k-points of its own for the field's response): 32 s on 16 vCPUs (AMD EPYC)."]}}